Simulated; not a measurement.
{"formula": "Rh4PdPt5", "space_group": "P4/mmm", "property": "Bader charges", "method": {"name": "r²SCAN, with Bader's analysis of the density", "program": "our DFT code", "known_error": "In our tests on over 100 crystals, our DFT code's and VASP's mean charges of an element differed by 0.01 e in the median, and by about 0.3 e at most, in perchlorates, where our DFT code's match a calculation with all the electrons."}, "notes": ["A Bader charge is not an oxidation state: in a salt it's usually smaller, and in an alloy it also counts how the atoms share the space.", "Our own script averages the atoms' charges, and gives any maximum of the density on a bond between two like atoms of a non-metal or metalloid to those atoms.", "Electrons between the atoms, as in an electride, count as an atom's unless the density has a maximum there.", "The values leave out spin–orbit coupling.", "The remaining notes are on the crystal's structure and ground state.", "The magnetic orders were compared without spin–orbit coupling, which is strong on Rh, and can change which is lowest.", "r²SCAN can give a metal moments that are too large, or that the real one lacks, and can choose the wrong order."], "caution": "The crystal's structure or ground state is in some doubt; see the notes after the results.", "values": {"mean_charges_e": {"Rh": 0.21, "Pd": 0.1, "Pt": -0.19}, "mean_basin_volumes_Å3": {"Rh": 13.5, "Pd": 14.1, "Pt": 15.8}}, "structure": {"cell": {"a": 2.742, "c": 19.541}, "sites": [["Rh", "2g", 0, 0, 0.2018], ["Rh", "2g", 0, 0, 0.3999], ["Pd", "1a", 0, 0, 0], ["Pt", "1d", 0.5, 0.5, 0.5], ["Pt", "2h", 0.5, 0.5, 0.1036], ["Pt", "2h", 0.5, 0.5, 0.3009]], "relaxed_in": "r²SCAN", "starting_structure": "a calculated one from the Alexandria database"}, "ground_state": {"method": "r²SCAN", "program": "our DFT code", "energy_above_hull_meV_per_atom": 3, "magnetic_order": "ferrimagnetic", "kind_of_order_is_decided_in_this_method": false}, "notes_on_the_results": {"notes": ["The remaining notes are on the crystal's structure and ground state.", "The magnetic order is undecided, since the lowest states are too close to rank with confidence."]}, "run_times": {"this_property": ["Our DFT code, r²SCAN single point with Bader charges (10 atoms, 676 k-points, spin-polarised): 32 s on 16 vCPUs (AMD EPYC)."]}}